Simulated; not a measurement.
{"formula": "Rb6Sn3Cl14", "space_group": "P3", "property": "electric field gradients and quadrupole couplings", "method": {"name": "r²SCAN+rVV10", "program": "dft", "known_error": "In our tests on 74 crystals, 83 quadrupole couplings of various elements lay typically 10% from the measured ones, and within 25% four times in five, though small ones can be far off."}, "notes": ["The gradients are for atoms at rest. Vzz is the tensor's principal value of largest size. A coupling is the size of eQVzz/h, for the isotope's tabulated quadrupole moment Q (Stone, IAEA, INDC(NDS)-0833, 2021). A site's number counts its element's sites in the structure's order.", "Spin–orbit coupling is left out, which can move the gradients at and beside Sn. In our tests it moved some heavy elements' by next to nothing, and Bi's in Bi₂Se₃ by over half.", "The remaining notes are on the crystal's structure and ground state.", "The gap of a halide in r²SCAN+rVV10 is typically 25 to 35% too narrow, by our tests."], "caution": "Some of these results are doubtful; see the notes after them.", "structure": {"cell": {"a": 10.891, "c": 8.01}, "sites": [["Rb", "3d", 0.0374, 0.4783, 0], ["Rb", "3d", 0.2699, 0.2219, 0.4697], ["Sn", "1a", 0, 0, 0.0236], ["Sn", "1b", "1/3", "2/3", 0.5709], ["Sn", "1c", "2/3", "1/3", 0.6457], ["Cl", "1a", 0, 0, 0.6476], ["Cl", "1b", "1/3", "2/3", 0.1724], ["Cl", "3d", 0.0411, 0.2179, 0.2008], ["Cl", "3d", 0.1936, 0.7556, 0.7416], ["Cl", "3d", 0.4563, 0.2541, 0.824], ["Cl", "3d", 0.5232, 0.1244, 0.4697]], "relaxed_in": "r²SCAN+rVV10", "starting_structure": "a calculated one from the Alexandria database"}, "values": {"sites": {"Rb1": {"Vzz_1e21_V_per_m2": 4.06, "asymmetry": 0.79, "isotope": "87Rb", "quadrupole_coupling_size_MHz": 13.1, "highest_NQR_line_MHz": 7.2}, "Rb2": {"Vzz_1e21_V_per_m2": -3.13, "asymmetry": 0.89, "isotope": "87Rb", "quadrupole_coupling_size_MHz": 10.1, "highest_NQR_line_MHz": 5.68}, "Sn1": {"Vzz_1e21_V_per_m2": -8.66, "asymmetry": 0.0}, "Sn2": {"Vzz_1e21_V_per_m2": -10.1, "asymmetry": 0.0}, "Sn3": {"Vzz_1e21_V_per_m2": -0.099, "asymmetry": 0.0}, "Cl1": {"Vzz_1e21_V_per_m2": 1.03, "asymmetry": 0.0, "Vzz_axis": "along c (towards a neighbouring Sn)", "isotope": "35Cl", "quadrupole_coupling_size_MHz": 2.04, "highest_NQR_line_MHz": 1.02}, "Cl2": {"Vzz_1e21_V_per_m2": -0.57, "asymmetry": 0.0, "Vzz_axis": "along c (towards a neighbouring Sn)", "isotope": "35Cl", "quadrupole_coupling_size_MHz": 1.13, "highest_NQR_line_MHz": 0.564}, "Cl3": {"Vzz_1e21_V_per_m2": 8.53, "asymmetry": 0.12, "Vzz_axis": "towards a neighbouring Sn", "isotope": "35Cl", "quadrupole_coupling_size_MHz": 16.9, "highest_NQR_line_MHz": 8.45}, "Cl4": {"Vzz_1e21_V_per_m2": 9.63, "asymmetry": 0.05, "Vzz_axis": "towards a neighbouring Sn", "isotope": "35Cl", "quadrupole_coupling_size_MHz": 19.0, "highest_NQR_line_MHz": 9.51}, "Cl5": {"Vzz_1e21_V_per_m2": 17.2, "asymmetry": 0.02, "Vzz_axis": "towards a neighbouring Sn", "isotope": "35Cl", "quadrupole_coupling_size_MHz": 34.0, "highest_NQR_line_MHz": 17.0}, "Cl6": {"Vzz_1e21_V_per_m2": 17.7, "asymmetry": 0.1, "Vzz_axis": "towards a neighbouring Sn", "isotope": "35Cl", "quadrupole_coupling_size_MHz": 35.0, "highest_NQR_line_MHz": 17.5}}}, "ground_state": {"method": "r²SCAN+rVV10", "program": "dft", "energy_above_hull_meV_per_atom": 90, "magnetic_order": "none"}, "notes_on_the_results": {"notes": ["By Löwdin's projections, Cl4's p orbital along the axis of Vzz holds 1.71 electrons, and the two across it 1.93 each on average; Cl5's p orbital along the axis of Vzz holds 1.63 electrons, and the two across it 1.95 each on average; Cl6's p orbital along the axis of Vzz holds 1.63 electrons, and the two across it 1.95 each on average. These counts move charge from anions to cations, so they compare only between sites with like neighbours, and to about 0.03 electron. In our tests such counts followed large changes of a gradient, but not always those of about 10%.", "Where the asymmetry is near 1, Vzz's sign and axis say little.", "The remaining notes are on the crystal's structure and ground state.", "The crystal's relaxation moved far from the starting structure."]}, "run_times": {"this_property": ["r²SCAN+rVV10 single point with electric field gradients (23 atoms, 48 k-points): 48 s on 16 vCPUs (Intel Xeon).", "r²SCAN+rVV10 single point (23 atoms, 48 k-points): 32 s on 16 vCPUs (Intel Xeon).", "Together these used 21 vCPU-minutes."]}}